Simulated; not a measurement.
{"formula": "Ti3Mo2", "space_group": "I4/mmm", "property": "magnetic ground state among collinear orders", "method": {"name": "r²SCAN", "program": "dft", "known_error": "On metals with no moment on V to Ni or in an f shell in our tests, it told rightly whether a magnet has a net moment or is an antiferromagnet in 4 of 7, gave moments to 7 of 18 that have no magnetic order, and made weak magnets' moments several times too large. Its competing phases and elements may have used any of our builds. Put on one zero, their energies agreed within 0.13 meV per atom in nine of ten, but about one magnetic run in fifty ended in another state."}, "notes": ["The moments are spins alone, and a site's is that within a sphere whose radius is about 0.4 of its atom's shortest bond.", "A label such as Ti1 counts that element's sites, in the structure's order.", "The polarisation is averaged over about 0.1 eV."], "caution": "Some of these results are doubtful; see the notes after them.", "structure": {"cell": {"a": 3.221, "c": 15.619}, "sites": [["Ti", "2a", 0, 0, 0], ["Ti", "4e", 0, 0, 0.1896], ["Mo", "4e", 0, 0, 0.3976]], "relaxed_in": "r²SCAN", "starting_structure": "a calculated one from the Alexandria database"}, "values": {"magnetic_order": "ferromagnetic", "kind_of_order_is_decided_in_this_method": false, "net_moment_μB_per_formula_unit": 0.58, "magnetisation_T": 0.083, "site_moments_μB": {"Ti1": 0.06, "Ti2": 0.2, "Mo": -0.05}, "spin_polarisation_at_fermi_level_percent": 2, "list_of_orders": [{"order": "parallel spins", "energy_meV_per_magnetic_atom": 0}, {"order": "spins opposed in all of the Ti2–Ti2 pairs at 5.92 Å", "energy_meV_per_magnetic_atom": 0.6}, {"order": "no moments", "energy_meV_per_magnetic_atom": 2.2}]}, "ground_state": {"method": "r²SCAN", "program": "dft", "energy_above_hull_meV_per_atom": 77}, "notes_on_the_results": {"notes": ["By their coarse meshes of k-points, the list's energies can be several meV off.", "In a separate calculation of its elastic constants at 0 K, a strain lowered the structure's energy, so it came out mechanically unstable. These values are for it undistorted.", "The crystal lies 77 meV per atom above another structure of this formula, one built by analogy with a form of Ti₃VMo, in space group R-3m.", "The magnetic order is undecided, since the lowest states are too close to rank with confidence. One of them has opposed spins and no net moment, and the values are for another. DFT often gives a metal weak moments that the real one lacks, so this one's may not be real.", "This is the lowest state found from nine collinear starts. The list's distances and energies, per magnetic atom, are from rougher runs with fewer k-points, on the structure relaxed from parallel spins. The atoms that count as magnetic here are 2/3 of the Ti."]}}